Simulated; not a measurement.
{"formula": "Na2LiPuBr6", "space_group": "R3", "property": "orbital make-up of the electronic states", "method": {"name": "r²SCAN+U (U = 1 eV on Pu), with Löwdin's projections of the states", "program": "dft", "known_error": "We haven't tested it with a U on an f shell, and without a U another choice of orbitals often changes a share by 10 to 60% of itself, and typically moves a centre by 0.1 eV, or by 0.3 for an early metal's d and 0.7 for a metal's p."}, "notes": ["The DFT code projects the states on free atoms' orbitals, made orthogonal by Löwdin's method, and our own script averages over energy, so counts and shares are approximate.", "A shell's centre is the mean energy of the middle 80% of its filled states, over all its element's atoms, and its marks are the means around their 10% and 90% points. Its count includes its share of the bonds, so a formally empty shell has one too.", "Energies are from the valence-band top, and states are counted down to −12 eV, or −17 for Pu 6d and Br 4p. A shell may have gaps between its marks, so its centre is a mean and needn't be a level. Weight in a distant band can pull a mark far out, and the centre too.", "The U lowers the filled states of the shell that it acts on and raises the empty ones, so these figures depend on its size.", "In reality the 5f states of Pu are much changed by spin–orbit coupling and by correlation, which are left out, so their figures are only a rough guide.", "The shares of the highest filled and the lowest empty state are means over any states that are degenerate with them. Those within 0.3 eV can differ, since a flatter band nearby can outweigh that state.", "The rest of the states lies in shells that aren't named, such as most elements' outer s, or in no orbital, as between the atoms. Most metals' empty p shells aren't projected on, so their neighbours' counts and shares take in part of that weight.", "The d shell of Pu is wide enough to take in part of the neighbours' states, so its weight in the filled states can be too high.", "These states are calculated without spin–orbit coupling, which would split Br 4p.", "The remaining notes are on the crystal's structure and ground state.", "With spin–orbit coupling a gap in r²SCAN+U is usually too narrow, so it needn't be nearer the real one than the gap without.", "r²SCAN+U can choose the wrong magnetic order, or give one to a crystal that really has none."], "caution": "The crystal's structure or ground state is in some doubt; see the notes after the results.", "structure": {"cell": {"a": 7.278, "c": 19.702}, "sites": [["Na", "3a", 0, 0, 0], ["Na", "3a", 0, 0, 0.4962], ["Li", "3a", 0, 0, 0.1997], ["Pu", "3a", 0, 0, 0.6923], ["Br", "9b", 0.033, 0.6901, 0.267], ["Br", "9b", 0.0408, 0.3513, 0.7704]], "relaxed_in": "r²SCAN+U (U = 1 eV on Pu)", "starting_structure": "a calculated one from the Alexandria database"}, "values": {"filled_shells": {"Pu 6d": {"electrons_per_atom": 1.9, "centre_eV": null, "lower_mark_eV": null, "upper_mark_eV": -1.8}, "Pu 5f": {"electrons_per_atom": 5.2, "centre_eV": -0.56, "lower_mark_eV": -1.9, "upper_mark_eV": 0.0}, "Br 4p": {"electrons_per_atom": 5.5, "centre_eV": -1.96, "lower_mark_eV": -3.0, "upper_mark_eV": -1.2}}, "shares_within_0.3_eV_of_the_valence_band_top_percent": {"Pu 5f": 87, "Br 4p": 12, "the rest": 1}, "shares_within_0.3_eV_of_the_conduction_band_bottom_percent": {"Pu 5f": 92, "Br 4p": 6, "the rest": 1}, "shares_of_the_highest_filled_state_percent": {"Pu 5f": 96, "Br 4p": 3, "the rest": 1}, "shares_of_the_lowest_empty_state_percent": {"Pu 5f": 93, "Br 4p": 5, "the rest": 2}, "other_spins_edge_below_the_valence_band_top_eV": 1.05, "other_spins_edge_above_the_conduction_band_bottom_eV": 1.71, "top_and_bottom_have_opposite_spins": false}, "ground_state": {"method": "r²SCAN+U", "program": "dft", "energy_above_hull_meV_per_atom": 18, "magnetic_order": "ferromagnetic", "kind_of_order_is_decided_in_this_method": false}, "notes_on_the_results": {"notes": ["Part of Pu 6d lies far down, among the s bands, which pull its lower mark down to −14.1 eV, and can pull its centre too, which comes out at −4.58 eV, so neither is given as a value.", "The remaining notes are on the crystal's structure and ground state.", "The ground state's moments on plutonium are the spins alone, without the orbital moments that spin–orbit coupling brings. The real moments on plutonium, and their order, may be quite different, or they may vanish.", "The magnetic order is undecided, since the lowest states are too close to rank with confidence. The spins lie 7.3 Å or more apart and hardly couple, so they would be paramagnetic at all but the lowest temperatures.", "An order of the f orbitals strains the crystal by up to 0.2% and shifts atoms by up to 0.01 Å, which is averaged out in the structure that is given.", "The electrons with a U may settle in several states, and this is the lowest that a search found in this cell."]}, "run_times": {"this_property": ["r²SCAN+U single point with density of states (10 atoms, 4×4×4 k-mesh, 9×9×9 k-mesh for the density of states, spin-polarised): 3.2 min on 16 vCPUs (Intel Xeon)."]}}